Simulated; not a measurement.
{"formula": "C3H12BN", "space_group": "R3m", "property": "refractive index and optical absorption", "method": {"name": "r²SCAN+rVV10 by independent particles, moved to HSE06's gap, without excitons, local fields, phonons or spin–orbit coupling", "program": "dft", "known_error": "In our tests on three crystals of molecules or rare-gas atoms the refractive index was 6 to 9% too high, partly because their relaxed cells are denser than the measured ones."}, "notes": ["The onsets rest on HSE06's gap, which is too narrow in such crystals, and leave out excitons, which lower a real edge and so take back much of that error, or reverse it. In our two tests, that gap lay 0.3 and 0.4 eV above the measured edge of absorption.", "The remaining notes are on the crystal's structure and ground state.", "In a crystal of molecules, the gap in r²SCAN+rVV10 was typically 35 to 45% narrower than by G₀W₀ in our tests."], "structure": {"cell": {"a": 8.803, "c": 5.783}, "sites": [["C", "9b", 0.0912, 0.9088, 0], ["H", "9b", 0.0903, 0.9097, 0.1888], ["H", "9b", 0.2569, 0.7431, 0.2375], ["H", "18c", 0.0233, 0.2489, 0.9364], ["B", "3a", 0, 0, 0.6322], ["N", "3a", 0, 0, 0.9106]], "relaxed_in": "r²SCAN+rVV10", "starting_structure": "a measured one from the Crystallography Open Database"}, "values": {"refractive_index_at_long_wavelengths": 1.55, "electronic_permittivity": 2.39, "refractive_index_at_589_nm": 1.56, "refractive_index_at_589_nm_by_polarisation": {"across c": 1.56, "along c": 1.55}, "birefringence_at_long_wavelengths": 0.014, "birefringence_at_589_nm": 0.014, "abbe_number": 66, "onset_of_direct_absorption_at_1_per_μm_eV": 8.09, "onset_above_band_gap_eV": 0.1, "onset_of_direct_absorption_at_10_per_μm_eV": 8.14, "direct_absorption_at_589_nm_per_μm": 0, "efficiency_of_an_ideal_solar_cell_0.5_μm_thick_by_direct_absorption_percent": 0.0}, "ground_state": {"method": "r²SCAN+rVV10", "program": "dft", "energy_above_hull_meV_per_atom": 211, "magnetic_order": "none"}, "notes_on_the_results": {"notes": ["Every transition is moved up by 1.00 eV, which makes the least direct gap 8.09 eV, as in HSE06. The band gap in HSE06 is 7.99 eV, and without phonons nothing is absorbed between the two.", "The transition across r²SCAN+rVV10's least direct gap, at Γ, is allowed: its Kane energy 2|p|²/m is 3.15 eV, as a mean over polarisations (4.7 across c and 0.00 along c). That is summed over the 2 transitions within about 0.03 eV of the lowest.", "Some polarisation reaches 1 per μm at 8.09 eV, and at 8.18 eV all of them do, a spread of 0.09 eV. By axis, it is first reached at 8.09 eV across c and 8.18 eV along c.", "Up to 15 eV, the mean ε₂, smoothed by 0.1 eV, has 6 peaks, of which the lowest in energy and the most prominent are 1.1 at 8.4 eV, 3.0 at 9.5 eV, 3.1 at 11.0 eV and 3.6 at 12.1 eV.", "The remaining notes are on the crystal's structure and ground state.", "Its volume ends 8% smaller than in the measured structure from which it began. The calculation leaves out thermal and zero-point expansion."]}, "run_times": {"this_property": ["HSE06 single point with band energies (17 atoms, 54 k-points, bands at 6 k-points): 20 s on 16 vCPUs (Intel Xeon).", "r²SCAN+rVV10 single point with independent-particle optics (17 atoms, 5×5×5 k-mesh, 56 bands, k·p interpolation between the k-points): 29 s on 4 vCPUs (Intel Xeon).", "r²SCAN+rVV10 single point with independent-particle optics (17 atoms, 5×5×5 k-mesh, 1 k-point for the optics, 30 empty bands): 18 s on 4 vCPUs (Intel Xeon).", "Together these used 8.5 vCPU-minutes."]}}